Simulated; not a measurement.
{"subject": "SiGe with Sb on 3.7% of the Ge sites (8.7×10²⁰ cm⁻³)", "series": ["Dopants on 3.7% of the Ge sites of SiGe (8.7×10²⁰ cm⁻³)", "Sb on Ge in SiGe"], "host": {"name": "SiGe", "space_group": "F-43m", "conventional_vectors_ang": {"a": [5.547, 0.0, 0.0], "b": [0.0, 5.547, 0.0], "c": [0.0, 0.0, 5.547]}, "about": "Its lattice was relaxed beforehand in our DFT code, with r²SCAN. It's an ordered model of an alloy whose real crystals are usually disordered.", "conduction_edge_at": "0.83 of the way from Γ to X", "valence_edge_at": "Γ"}, "cell": {"about": "One neutral dopant in a periodic cell with the undoped lattice, so the dopants form an ordered array, all of them substitutional, with no pairs, clusters or compensating defects. It doesn't show whether so much can be dissolved, or how much of it would be active in a real sample. In particular, one neutral dopant can't form a negative DX centre by taking another's electron.", "formula": "Ge26Si27Sb", "nearest_dopants_apart_ang": 11.8, "vectors_ang": [[0.0, 8.32, 8.32], [8.32, 0.0, 8.32], [8.32, 8.32, 0.0]]}, "structure": {"method": "r²SCAN in VASP 6.6.1 (our patched build), on a k-mesh of 3×3×3, through Γ, with our own optimiser. PBEsol first relaxed 6 starts with no symmetry in a cell of 64 atoms: the dopant on its site, with its neighbours moved out or in, with a bond broken in either of two ways, and shaken. r²SCAN then relaxed the lowest few there, each with the symmetry that it nearly had, and the best once more with no symmetry and a bond stretched. The lowest, and up to three others that might be lower at this concentration, were then relaxed in this cell. A form with less symmetry is taken only if it's lower by about 0.03 eV. In r²SCAN, a dopant whose valence differs from the replaced atom's began with a moment, and unless one is given lost it, or was lower without it. A hybrid's own relaxation, which wasn't run, might trap a carrier that this leaves free.", "site": "Ge site, beside 4 Si", "point_group": "-43m", "keeps_the_site's_symmetry": true, "dopant's_move_ang": 0.0, "bonds_ang": ["Si 2.563", "Si 2.563", "Si 2.563", "Si 2.563"], "the_replaced_atom's_bonds_ang": ["Si 2.402", "Si 2.402", "Si 2.402", "Si 2.402"], "atoms_near_the_dopant_ang": ["Sb 0.000 0.000 0.000", "Si 1.480 -1.480 -1.480", "Si -1.480 1.480 -1.480", "Si -1.480 -1.480 1.480", "Si 1.480 1.480 1.480", "Ge 2.795 2.795 -0.018", "Ge -2.795 -2.795 -0.018", "Ge 2.795 -0.018 2.795", "Ge 0.018 -2.795 2.795", "Ge -2.795 -0.018 -2.795", "Ge 0.018 2.795 -2.795", "Ge -0.018 2.795 2.795", "Ge -2.795 0.018 2.795", "Ge -2.795 2.795 0.018", "Ge -0.018 -2.795 -2.795", "Ge 2.795 0.018 -2.795", "Ge 2.795 -2.795 0.018"]}, "lattice_strain": {"method": "r²SCAN in VASP 6.6.1 (our patched build): the doped cell's stress, less the undoped cell's and corrected for the plane waves' cutoff and the forces left on its atoms, over the host's stiffness. This is the strain that would free the cell, to first order, averaged over the dopant's orientations. It includes the free carriers' own effect. The bands below are at the undoped lattice, and the gap's further change is the undoped host's under this strain, in r²SCAN.", "known_error": "Against measured lattices, for 17 dopants in Si, Ge, diamond, GaAs, GaSb and two oxides, the median error in the strain over the dopants' density was 0.25 Å³, or 9%, with every sign right, which passed our check. In those oxides, Nb's in SrTiO₃ was 1% too large, and Sn's in In₂O₃ 37% too small. It has no layered host.", "mean_linear_strain_percent": 0.246, "linear_strain_over_the_dopants'_density_ang3": 2.83, "gap's_further_change_eV": 0.011}, "bands": {"method": "Each method is a self-consistent run in VASP 6.6.1 (our patched build) on the structure above, with a Gaussian smearing of 0.08 eV and no spin–orbit coupling. Our own script unfolds its orbitals by projecting them on the host's Bloch states. A doped cell's band edge is where most of the weight of the host's edge state has gone, so the dopant's own states may lie in the gap beyond it. Where the dopant splits degenerate states, an edge or valley is the mean of those that fold onto one k-point of the cell. Changes are from the same cell with no dopant, and an edge's own shift is against the mean potential at the cores of the host's atoms beyond the dopant's neighbours. A share on an atom is that of the weight within all the atoms' spheres. Carriers count as free where over half of their orbital (or 35%, if that gives a whole number of them) lies on the host's few states nearest the edge, or nearly all on its nearest dozen, and the edge itself holds some. Two filled orbitals that share one such state evenly count as one. The plane waves reach 330 eV, with the PAW files Ge_GW, Sb_GW and Si_GW. The undoped host's Fermi surface for that many carriers comes from fine k-meshes of its primitive cell, in the same method, at 0 K, and gives the rigid bands' values. The unfolded band's shift and slope at 4 pairs of k-points then give the values with the dopant, and those with the same carriers in a uniform background in its place. Those points lie away from the array's Bragg planes, on HSE06's surface for the nearest of 0.5, 1, 2 or 3 carriers in the cell. An ordered array also slows an orbital just by mixing in the host's states that it folds nearby, as a random alloy wouldn't. So the slope is divided by that which the same mixture of up to 14 of the nearest would have in the rigid bands. The Fermi level and the edges keep the array's repulsion between those states, except among nearly level ones, whose mean is taken. The optical mass is ne²/ε₀ωp², with ωp unscreened, so a measured plasma edge lies lower by about √ε∞. It has no enhancement by phonons. None of these functionals has the carriers' dynamical screening, which narrows a real doped crystal's gap, and only the hybrid has part of their exchange. The array folds host states near the conduction edge onto each other, and the dopant's self-consistent potential mixes them. The scattering potential is the root-mean-square matrix element between those that first become nearly level, about 0.12 eV from the edge and 1.07 Å⁻¹ apart, times the cell's volume. Where a second band is nearly level at the same wavevector, the mean includes the element with it too, which may be zero by symmetry. In the Born approximation the rate of scattering between them goes as its square. It isn't a mobility, and says nothing of scattering between other states. It's left out where the dopant mixes them strongly with further levels.", "known_error": "The masses missed our check against measured plasma energies: for 10 pairs of host and dopant, HSE06's median error was 32%, and the meta-GGAs' 19 to 34%. In HSE06, Mo in In₂O₃ got no mass, and counts as a miss. P in Ge was within 1%, Sn in In₂O₃ about 10% too light, C in GaAs 45% too heavy, and Nb in SrTiO₃ 65% too light. Two labs' masses for Al in ZnO themselves differ by a factor of 1.8. The rise of the absorption edge, or of the Fermi level over the valence edge, missed our check: for 10 donors in oxides and GaN, HSE06's was always above the measured one, by a median of 0.24 eV, or 82%, and the meta-GGAs' by 0.23 to 0.29 eV. It had the right order in 39 of the 41 pairs of one lab's samples that differ by over 0.05 eV. The gap's narrowing by carriers missed our check: for Si in β-Ga₂O₃ and Zn in GaAs, HSE06 gave only about 12% of that inferred from measurements, and the meta-GGAs about 5%. In our tests on F in ZnO and Al in Si, a cutoff of 620 eV with finer grids moved the meta-GGAs' change of gap, Fermi level and mass by at most 1%. For Al in 54 atoms of Si, a finer k-mesh moved HSE06's by 3%, 1% and under 1%. The array's shape matters. For 147 dopants in two shapes of cell, scaled to one concentration, r²SCAN's change of gap differed by a median of 0.012 eV (28% of it), and for one in ten by over 0.04 eV, or more than its own size. Between two shapes of cell, for 120 donors and acceptors in r²SCAN, the dopant's effect on the Fermi level differed by a median of 0.006 eV (2% of its depth), and for one in ten by over 0.04 eV (9%). Its effect on the mass differed by under 4% of the mass for nine in ten.", "HSE06, a screened hybrid": {"k_mesh": "2×2×2, through Γ", "spin": "It was run without spin.", "outcome": "Each dopant gives 1 free electron to the host's conduction band, or 8.7×10²⁰ cm⁻³.", "undoped_gap_eV": 1.1, "gap_change_eV": -0.039, "conduction_edge": {"shift_eV": -0.088, "weight_kept_percent": 99, "on_the_dopant_percent": 4.8}, "valence_edge": {"shift_eV": -0.049, "weight_kept_percent": 100, "on_the_dopant_percent": 2.9}, "next_valleys": [{"band": "conduction", "at": "L", "from_the_edge_when_undoped_eV": 0.43, "change_eV": 0.032}], "free_electrons": {"with_the_dopant": {"fermi_level_above_the_conduction_edge_eV": 0.27, "fermi_level_above_the_valence_edge_eV": 1.331, "optical_mass_in_electron_masses": 0.362, "unscreened_plasma_energy_eV": 1.82}, "undoped_in_a_uniform_background": {"gap_change_eV": -0.036, "fermi_level_above_the_conduction_edge_eV": 0.269, "optical_mass_in_electron_masses": 0.359, "unscreened_plasma_energy_eV": 1.83}, "undoped_with_rigid_bands": {"fermi_level_above_the_conduction_edge_eV": 0.269, "optical_mass_in_electron_masses": 0.365, "unscreened_plasma_energy_eV": 1.81, "states_at_the_fermi_level_per_eV_cm3": 5.2e+21}}, "band_at_the_fermi_surface": {"slope_over_the_undoped_band's": 1.01, "at_each_pair_of_k_points": [1.02, 1.01, 1.01, 1.01], "with_only_the_seven_nearest_put_down_to_the_array": 1.01, "with_the_array's_own_slowing": 1.0, "weight_kept_percent": 99, "on_the_dopant_percent": 5.0, "mostly_in_its_shell": "s", "on_the_replaced_atom_when_undoped_percent": 2.0}, "scattering_potential_for_electrons_eV_ang3": 24.0}, "r²SCAN, a meta-GGA": {"k_mesh": "6×6×6, through Γ", "spin": "It was run without spin.", "outcome": "Each dopant gives 1 free electron to the host's conduction band, or 8.7×10²⁰ cm⁻³.", "undoped_gap_eV": 0.774, "gap_change_eV": -0.015, "conduction_edge": {"shift_eV": -0.065, "weight_kept_percent": 99, "on_the_dopant_percent": 4.8}, "valence_edge": {"shift_eV": -0.05, "weight_kept_percent": 100, "on_the_dopant_percent": 2.9}, "next_valleys": [{"band": "conduction", "at": "L", "from_the_edge_when_undoped_eV": 0.421, "change_eV": 0.014}], "free_electrons": {"with_the_dopant": {"fermi_level_above_the_conduction_edge_eV": 0.26, "fermi_level_above_the_valence_edge_eV": 1.019, "optical_mass_in_electron_masses": 0.376, "unscreened_plasma_energy_eV": 1.78}, "undoped_in_a_uniform_background": {"gap_change_eV": -0.01, "fermi_level_above_the_conduction_edge_eV": 0.26, "optical_mass_in_electron_masses": 0.374, "unscreened_plasma_energy_eV": 1.79}, "undoped_with_rigid_bands": {"fermi_level_above_the_conduction_edge_eV": 0.26, "optical_mass_in_electron_masses": 0.375, "unscreened_plasma_energy_eV": 1.79, "states_at_the_fermi_level_per_eV_cm3": 5.3e+21}, "rigid_bands'_change_with_spin_orbit_coupling": {"fermi_level's_depth_eV": 0.0, "optical_mass_percent": 0}}, "band_at_the_fermi_surface": {"slope_over_the_undoped_band's": 1.0, "at_each_pair_of_k_points": [0.99, 1.0, 1.0, 1.0], "with_only_the_seven_nearest_put_down_to_the_array": 0.99, "with_the_array's_own_slowing": 0.98, "weight_kept_percent": 99, "on_the_dopant_percent": 4.9, "mostly_in_its_shell": "s", "on_the_replaced_atom_when_undoped_percent": 2.0}, "scattering_potential_for_electrons_eV_ang3": 20.0}, "TASK, a meta-GGA made for band gaps": {"k_mesh": "6×6×6, through Γ", "spin": "It was run without spin.", "outcome": "Each dopant gives 1 free electron to the host's conduction band, or 8.7×10²⁰ cm⁻³.", "undoped_gap_eV": 1.105, "gap_change_eV": -0.036, "conduction_edge": {"shift_eV": -0.089, "weight_kept_percent": 98, "on_the_dopant_percent": 4.8}, "valence_edge": {"shift_eV": -0.053, "weight_kept_percent": 100, "on_the_dopant_percent": 2.9}, "next_valleys": [{"band": "conduction", "at": "L", "from_the_edge_when_undoped_eV": 0.541, "change_eV": 0.026}], "free_electrons": {"with_the_dopant": {"fermi_level_above_the_conduction_edge_eV": 0.264, "fermi_level_above_the_valence_edge_eV": 1.333, "optical_mass_in_electron_masses": 0.36, "unscreened_plasma_energy_eV": 1.82}, "undoped_in_a_uniform_background": {"gap_change_eV": -0.029, "fermi_level_above_the_conduction_edge_eV": 0.263, "optical_mass_in_electron_masses": 0.357, "unscreened_plasma_energy_eV": 1.83}, "undoped_with_rigid_bands": {"fermi_level_above_the_conduction_edge_eV": 0.265, "optical_mass_in_electron_masses": 0.36, "unscreened_plasma_energy_eV": 1.82, "states_at_the_fermi_level_per_eV_cm3": 5e+21}}, "band_at_the_fermi_surface": {"slope_over_the_undoped_band's": 1.0, "at_each_pair_of_k_points": [1.0, 1.0, 1.0, 1.0], "with_only_the_seven_nearest_put_down_to_the_array": 1.0, "with_the_array's_own_slowing": 0.98, "weight_kept_percent": 98, "on_the_dopant_percent": 5.0, "mostly_in_its_shell": "s", "on_the_replaced_atom_when_undoped_percent": 2.0}, "scattering_potential_for_electrons_eV_ang3": 25.0}, "LAK, a meta-GGA made for gaps and bonding": {"k_mesh": "6×6×6, through Γ", "spin": "It was run without spin.", "outcome": "Each dopant gives 1 free electron to the host's conduction band, or 8.7×10²⁰ cm⁻³.", "undoped_gap_eV": 1.111, "gap_change_eV": -0.015, "conduction_edge": {"shift_eV": -0.067, "weight_kept_percent": 99, "on_the_dopant_percent": 5.1}, "valence_edge": {"shift_eV": -0.052, "weight_kept_percent": 100, "on_the_dopant_percent": 2.8}, "next_valleys": [{"band": "conduction", "at": "L", "from_the_edge_when_undoped_eV": 0.451, "change_eV": 0.012}], "free_electrons": {"with_the_dopant": {"fermi_level_above_the_conduction_edge_eV": 0.252, "fermi_level_above_the_valence_edge_eV": 1.348, "optical_mass_in_electron_masses": 0.385, "unscreened_plasma_energy_eV": 1.76}, "undoped_in_a_uniform_background": {"gap_change_eV": -0.004, "fermi_level_above_the_conduction_edge_eV": 0.252, "optical_mass_in_electron_masses": 0.382, "unscreened_plasma_energy_eV": 1.77}, "undoped_with_rigid_bands": {"fermi_level_above_the_conduction_edge_eV": 0.252, "optical_mass_in_electron_masses": 0.382, "unscreened_plasma_energy_eV": 1.77, "states_at_the_fermi_level_per_eV_cm3": 5.5e+21}}, "band_at_the_fermi_surface": {"slope_over_the_undoped_band's": 0.99, "at_each_pair_of_k_points": [0.99, 0.99, 1.0, 1.0], "with_only_the_seven_nearest_put_down_to_the_array": 0.99, "with_the_array's_own_slowing": 0.98, "weight_kept_percent": 98, "on_the_dopant_percent": 5.4, "mostly_in_its_shell": "s", "on_the_replaced_atom_when_undoped_percent": 2.0}, "scattering_potential_for_electrons_eV_ang3": 21.0}, "agreement": "The methods agree on the number of free carriers. At the undoped lattice the gap narrows in HSE06, r²SCAN, TASK and LAK. Against the rigid bands', the optical mass changes by no more than 8% in HSE06, r²SCAN, TASK and LAK."}, "run_times": ["PBEsol relaxation of a doped cell in VASP, 6 runs (64 atoms): 214 to 375 s each on 8 vCPUs (AMD EPYC).", "r²SCAN relaxation of a doped cell in VASP (64 atoms): 378 s on 16 vCPUs (AMD EPYC).", "r²SCAN relaxation of a doped cell in VASP (64 atoms): 1,488 s on 32 vCPUs (AMD EPYC).", "r²SCAN relaxation of a doped cell in VASP (54 atoms): 545 s on 8 vCPUs (AMD EPYC).", "r²SCAN bands of the doped cell in VASP (54 atoms): 567 s on 16 vCPUs (AMD EPYC).", "r²SCAN stress of the doped cell in VASP (54 atoms): 827 s on 16 vCPUs (AMD EPYC).", "r²SCAN stress of the undoped cell in VASP (54 atoms): 821 s on 16 vCPUs (AMD EPYC).", "r²SCAN bands of the undoped cell in VASP (54 atoms): 1,345 s on 16 vCPUs (Intel Xeon).", "r²SCAN bands of the undoped cell with carriers in a uniform background in VASP (54 atoms): 605 s on 16 vCPUs (AMD EPYC).", "TASK bands of the doped cell in VASP (54 atoms): 810 s on 16 vCPUs (AMD EPYC).", "TASK bands of the undoped cell in VASP (54 atoms): 655 s on 16 vCPUs (Intel Xeon).", "TASK bands of the undoped cell with carriers in a uniform background in VASP (54 atoms): 529 s on 16 vCPUs (AMD EPYC).", "LAK bands of the doped cell in VASP (54 atoms): 841 s on 16 vCPUs (AMD EPYC).", "LAK bands of the undoped cell in VASP (54 atoms): 825 s on 16 vCPUs (AMD EPYC).", "LAK bands of the undoped cell with carriers in a uniform background in VASP (54 atoms): 669 s on 16 vCPUs (AMD EPYC).", "HSE06 bands of the doped cell in VASP (54 atoms): 1,383 s on 32 vCPUs (AMD EPYC).", "HSE06 bands of the undoped cell in VASP (54 atoms): 1,030 s on 32 vCPUs (Intel Xeon).", "HSE06 bands of the undoped cell with carriers in a uniform background in VASP (54 atoms): 1,453 s on 32 vCPUs (AMD EPYC)."]}